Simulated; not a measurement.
{"formula": "Al7BN8", "space_group": "Cm", "property": "a dopant's or impurity's charge states, levels and formation energy", "of": {"defect": "interstitial Mo"}, "series": ["Guests between the atoms in Al7BN8 (Cm)", "Mo between the atoms in different crystals"], "results": {"r²SCAN": {"method": {"name": "r²SCAN supercell at one k-point, searched from several starting structures in PBEsol, with more supplied afterwards, corrected for its size, and set against HSE06's band edges, with the energies of the states that are stable or nearly so from a larger supercell of 240 atoms", "program": "VASP 6.6.1 for the supercells and the alignment of the band edges, and our DFT code for the host's permittivities, gap in HSE06 and competing phases, with our own scripts for the search, the relaxations and the size correction", "known_error": "As it's run here, against 10 measured levels of interstitials (all in Si or Ge), this method was 0.08 eV off on average, or 7% of the gap (18% at worst), where guessing mid-gap is 27% off. Any that it didn't find in the gap (2) count as at its edge. That passed our mark. As it's run here, against 33 measured levels of 4d and 5d metals on a site (21 in Si or Ge), this method was 0.18 eV off on average, or 14% of the gap (35% at worst), and mostly too high, where guessing mid-gap is 26% off. Any that it didn't find in the gap (5) count as at its edge. That passed our mark. The tests of the method as it's run here weren't blind: the calculation, and our rules for which values count, were refined after results on those cases had been seen, though nothing was fitted to them. Formation energies were checked only for 8 interstitial 3d metals in Si, and were 0.43 eV (16%) from measured ones on average, and mostly too low.", "formation_energies": "They are VASP's, all lowered by 0.06 eV, which is our DFT code's difference from it on single points at a charge of 0, each with its own elements. That is because VASP's PAW files here are lighter."}, "values": {"host_band_gap_in_HSE06_eV": 5.08, "stable_charges": [5, 4, 1, 0, -1, -2, -3], "further_charges_may_be_stable": true, "transition_levels": [{"charges": "+5/+4", "above_valence_band_eV": 0.47, "below_conduction_band_eV": 4.61}, {"charges": "+4/+1", "above_valence_band_eV": 2.2, "below_conduction_band_eV": 2.88}, {"charges": "+1/0", "above_valence_band_eV": 2.41, "below_conduction_band_eV": 2.67}, {"charges": "0/-1", "above_valence_band_eV": 4.2, "below_conduction_band_eV": 0.89}, {"charges": "-1/-2", "above_valence_band_eV": 4.7, "below_conduction_band_eV": 0.39}, {"charges": "-2/-3", "above_valence_band_eV": 5.06, "below_conduction_band_eV": 0.03}], "formation_energy_with_fermi_level_at_valence_band_top_eV": {"+6": -4.9, "+5": -5.09, "+4": -4.62, "+3": -2.16, "+2": -0.2, "+1": 1.99, "0": 4.4, "-1": 8.6, "-2": 13.3, "-3": 18.36}, "formation_energy_with_fermi_level_in_mid_gap_eV": 4.4, "growth_for_these_energies": {"favours_the_defect": "most", "chemical_potentials_from_elements_at_0_K_eV": {"Mo": 0.0}, "in_equilibrium_with": ["elemental Mo"]}, "unpaired_electrons": {"+5": 1, "+4": 2, "+1": 1, "0": 0, "-1": 1, "-2": 2, "-3": 3}, "capture_of_a_carrier": {"charge_before": 4, "captures": "electron", "zero_phonon_line_eV": 2.63, "relaxation_energy_eV": 0.17, "mean_phonon_energy_meV": null, "huang_rhys_factor": null, "classical_barrier_to_nonradiative_capture_eV": null, "emission_peak_if_radiative_eV": 2.46, "emission_width_at_300_K_eV": null}}, "bader_charges": {"method": "Bader's partition of r²SCAN's density in our DFT code, on VASP's structures and spins, in units of e. They are usually much smaller than formal charges.", "by_the_cell's_charge": {"+5": {"guest": 2.18, "nearest_neighbours": [{"element": "N", "count": 4, "mean_charge": -2.05, "in_the_perfect_crystal": -2.41}]}, "+4": {"guest": 1.93, "nearest_neighbours": [{"element": "N", "count": 4, "mean_charge": -2.17, "in_the_perfect_crystal": -2.41}]}, "+1": {"guest": 1.31, "nearest_neighbours": [{"element": "B", "count": 1, "mean_charge": 0.8, "in_the_perfect_crystal": 2.16}, {"element": "N", "count": 3, "mean_charge": -2.17, "in_the_perfect_crystal": -2.41}]}, "0": {"guest": 0.99, "nearest_neighbours": [{"element": "B", "count": 1, "mean_charge": 0.61, "in_the_perfect_crystal": 2.16}, {"element": "N", "count": 3, "mean_charge": -2.23, "in_the_perfect_crystal": -2.41}]}, "−1": {"guest": 1.1, "nearest_neighbours": [{"element": "B", "count": 1, "mean_charge": -0.1, "in_the_perfect_crystal": 2.16}, {"element": "N", "count": 3, "mean_charge": -2.29, "in_the_perfect_crystal": -2.41}]}, "−2": {"guest": 0.97, "nearest_neighbours": [{"element": "B", "count": 1, "mean_charge": -0.59, "in_the_perfect_crystal": 2.16}, {"element": "N", "count": 3, "mean_charge": -2.34, "in_the_perfect_crystal": -2.41}]}, "−3": {"guest": 0.78, "nearest_neighbours": [{"element": "B", "count": 1, "mean_charge": -0.89, "in_the_perfect_crystal": 2.16}, {"element": "N", "count": 3, "mean_charge": -2.39, "in_the_perfect_crystal": -2.41}]}}}, "second_code": {"method": "Our DFT code repeated the stable states in r²SCAN as single points on VASP's structures and spins, with its own PAW files and its own energies of the elements. It then searched each for a lower electronic state, with the spin free and the atoms held. The structures, the band edges, any change in a larger supercell and any hydrogen-like estimate are taken from the first calculation, so those aren't checked.", "levels_above_valence_band": {"(+5/+4)": {"VASP_eV": 0.47, "dft_eV": 0.47, "difference_as_percent_of_the_gap": 0.0}, "(+4/+1)": {"VASP_eV": 2.2, "dft_eV": 2.21, "difference_as_percent_of_the_gap": 0.1}, "(+1/0)": {"VASP_eV": 2.41, "dft_eV": 2.4, "difference_as_percent_of_the_gap": -0.2}, "(0/−1)": {"VASP_eV": 4.2, "dft_eV": 4.18, "difference_as_percent_of_the_gap": -0.4}, "(−1/−2)": {"VASP_eV": 4.7, "dft_eV": 4.68, "difference_as_percent_of_the_gap": -0.4}, "(−2/−3)": {"VASP_eV": 5.06, "dft_eV": 5.03, "difference_as_percent_of_the_gap": -0.5}}, "formation_energy_from_the_elements_in_mid_gap": {"VASP_eV": 4.46, "dft_eV": 4.4, "difference_as_percent": -1.3}, "search_by_charge": {"+5": "It found no state more than 0.05 eV lower.", "+4": "It found no state more than 0.05 eV lower.", "+1": "It found no state more than 0.05 eV lower.", "0": "It found no state more than 0.05 eV lower.", "−1": "It found no state more than 0.05 eV lower.", "−2": "It found no state more than 0.05 eV lower.", "−3": "It found no state more than 0.05 eV lower."}}, "g0w0": {"method": "Our DFT code ran G₀W₀ from r²SCAN, without spin–orbit coupling, on the host's own cell, with a k-mesh of 3×3×3, and on the defect's closed shells, with the supercell's 96 sites and one k-point. A closed shell's quasiparticle gives the level with the atoms held, and our own code corrects that for the cell's size, taking its charge as a point. VASP's energy of the relaxation that follows is added where an electron leaves, and subtracted where one arrives. A level that takes several electrons at once is the mean of its steps. These levels weren't converged in the cell's size or checked against measurements, and a d or f level can depend strongly on the functional from which G₀W₀ starts.", "host's_gap_eV": 5.84, "levels": {"(+1/0)": {"r²SCAN's_level_as_percent_of_HSE06's_gap": 47, "G₀W₀'s_level_above_its_valence_band_eV": 2.63, "as_percent_of_its_gap": 45, "steps": [{"from_charge": 0, "to_charge": 1, "G₀W₀'s_level_with_the_atoms_held_eV": 1.92, "r²SCAN's_relaxation_energy_eV": 0.72, "change_in_a_larger_supercell_eV": -0.01}]}, "(0/−1)": {"r²SCAN's_level_as_percent_of_HSE06's_gap": 83, "G₀W₀'s_level_above_its_valence_band_eV": 4.49, "as_percent_of_its_gap": 77, "steps": [{"from_charge": 0, "to_charge": -1, "G₀W₀'s_level_with_the_atoms_held_eV": 5.18, "r²SCAN's_relaxation_energy_eV": 0.71, "change_in_a_larger_supercell_eV": 0.02}]}}}}, "HSE06": {"method": {"name": "HSE06 supercell at one k-point, with the atoms relaxed from where r²SCAN left them after a search in PBEsol, and from the structures that were supplied afterwards, and corrected for its size, with r²SCAN's changes of energy in a larger supercell of 240 atoms", "program": "Our DFT code, after the semilocal runs in VASP 6.6.1, with our own scripts for the search, the relaxations and the size correction", "known_error": "As it's run here, against 9 measured levels of interstitials (all in Si or Ge), this method was 0.13 eV off on average, or 12% of the gap (28% at worst), where guessing mid-gap is 26% off. Any that it didn't find in the gap (2) count as at its edge. That missed our pass mark, since it lacked over a fifth of the levels. It gave no value for 1 more. As it's run here, against 33 measured levels of 4d and 5d metals on a site (21 in Si or Ge), this method was 0.12 eV off on average, or 10% of the gap (32% at worst), and mostly too high, where guessing mid-gap is 26% off. Any that it didn't find in the gap (6) count as at its edge. That passed our mark. The tests of the method as it's run here weren't blind: the calculation, and our rules for which values count, were refined after results on those cases had been seen, though nothing was fitted to them."}, "values": {"host_band_gap_eV": 5.04, "stable_charges": [5, 4, 2, 0, -1, -2, -3], "further_charges_may_be_stable": true, "transition_levels": [{"charges": "+5/+4", "above_valence_band_eV": 0.27, "below_conduction_band_eV": 4.78}, {"charges": "+4/+2", "above_valence_band_eV": 2.07, "below_conduction_band_eV": 2.97}, {"charges": "+2/0", "above_valence_band_eV": 2.32, "below_conduction_band_eV": 2.73}, {"charges": "0/-1", "above_valence_band_eV": 4.09, "below_conduction_band_eV": 0.96}, {"charges": "-1/-2", "above_valence_band_eV": 4.51, "below_conduction_band_eV": 0.54}, {"charges": "-2/-3", "above_valence_band_eV": 4.83, "below_conduction_band_eV": 0.22}]}}, "DD-RSH-CAM": {"method": {"name": "DD-RSH-CAM supercell at one k-point, with the atoms relaxed from where r²SCAN left them after a search in PBEsol, and from the structures that were supplied afterwards, and corrected for its size, with r²SCAN's changes of energy in a larger supercell of 240 atoms", "program": "Our DFT code, after the semilocal runs in VASP 6.6.1, with our own scripts for the search, the relaxations and the size correction", "known_error": "As it's run here, against 9 measured levels of interstitials (all in Si or Ge), this method was 0.23 eV off on average, or 20% of the gap (54% at worst), and mostly too high, where guessing mid-gap is 26% off. Any that it didn't find in the gap (2) count as at its edge. That missed our pass mark, since it lacked over a fifth of the levels. It gave no value for 1 more. As it's run here, against 31 measured levels of 4d and 5d metals on a site (21 in Si or Ge), this method was 0.17 eV off on average, or 13% of the gap (32% at worst), and mostly too high, where guessing mid-gap is 25% off. Any that it didn't find in the gap (6) count as at its edge. That passed our mark. It gave no value for 2 more. The tests of the method as it's run here weren't blind: the calculation, and our rules for which values count, were refined after results on those cases had been seen, though nothing was fitted to them."}, "values": {"host_band_gap_eV": 5.89, "stable_charges": [6, 5, 4, 2, 0, -1, -2, -3], "further_charges_may_be_stable": true, "transition_levels": [{"charges": "+6/+5", "above_valence_band_eV": 0.05, "below_conduction_band_eV": 5.84}, {"charges": "+5/+4", "above_valence_band_eV": 0.59, "below_conduction_band_eV": 5.31}, {"charges": "+4/+2", "above_valence_band_eV": 2.82, "below_conduction_band_eV": 3.08}, {"charges": "+2/0", "above_valence_band_eV": 2.94, "below_conduction_band_eV": 2.95}, {"charges": "0/-1", "above_valence_band_eV": 4.68, "below_conduction_band_eV": 1.22}, {"charges": "-1/-2", "above_valence_band_eV": 5.07, "below_conduction_band_eV": 0.82}, {"charges": "-2/-3", "above_valence_band_eV": 5.26, "below_conduction_band_eV": 0.63}]}}}, "formation_energy_from_the_elements_in_mid_gap": {"about": "The guest comes from its element at 0 K, and any atom that it replaces returns to its own, so no compound limits their chemical potentials. The Fermi level is in the middle of HSE06's gap, and each method has its own lowest charge there. The elements have r²SCAN's structures and magnetic orders in each method, but for weak moments and moves worth under 0.05 eV, and any change that r²SCAN found in a larger supercell is added in each. Unless it's noted otherwise, the r²SCAN and rev-vdW-DF2 values are VASP's, shifted by our DFT code's difference from it on single points in r²SCAN. The HSE06 value comes from the same code and supercells as its levels, with no dispersion forces. The rev-vdW-DF2 value comes from single points in VASP on r²SCAN's structures and spins, at each charge within 0.5 eV of the lowest in r²SCAN. HSE06's and rev-vdW-DF2's formation energies haven't been checked against measurements. HSE06's value rests on elemental Mo, and a hybrid is poorly suited to a metal with partly filled d bands.", "r²SCAN": {"program": "VASP, shifted towards our DFT code", "charge": 0, "energy_eV": 4.4}, "HSE06": {"program": "our DFT code", "charge": 0, "energy_eV": 4.28, "by_charge_with_fermi_level_at_valence_band_top_eV": {"+5": -4.77, "+4": -4.5, "+2": -0.36, "0": 4.28, "−1": 8.37, "−2": 12.88, "−3": 17.7}}, "rev-vdW-DF2": {"program": "VASP, shifted towards our DFT code", "charge": 0, "energy_eV": 4.65}, "agreement": {"on_the_sign": "they agree", "spread_eV": 0.37, "spread_as_percent_of_the_mean_size": 8}}, "explaining_quantities": {"about": "These are for the first supercell, and the charges that came out stable, except those whose energy is only an estimate. Each functional relaxes from the last one's structure, and stops once it's predicted to gain under 8 meV more (16 in r²SCAN, after its first step), so distances may be a few hundredths of an Å off its own minimum, or still the last one's. One k-point can split bonds that should be equal, by as much as 6% for a soft centre in a narrow gap, and so a splitting of that size doesn't show a real distortion. A guest's move off its site may be false too. Orbitals are Kohn–Sham ones at the supercell's one k-point, which misses the band edges, and count from that functional's own valence-band top with no correction for the cell's charge, so they aren't transition levels. The nearest atoms needn't all be bonded.", "host_band_edges_on_r²SCAN's_structure_with_the_mean_potentials_aligned": {"r²SCAN": {"valence_band_top_eV": 0.0, "conduction_band_bottom_eV": 4.35}, "HSE06": {"valence_band_top_eV": -0.65, "conduction_band_bottom_eV": 4.43}}, "host_static_permittivity_in_r²SCAN_principal_values": [8.9, 9.5, 9.6], "r²SCAN": {"moments_and_shares": "within VASP's atomic spheres", "by_charge": {"+5": {"nearest_atoms_Å": {"N": [1.89, 1.89, 1.98, 2.04]}, "largest_move_of_a_host_atom_Å": 3.54, "the_cell's_moment_μB": 1, "moment_on_the_guest_μB": 0.77, "highest_filled_orbital": {"eV": 0.7, "percent_on_the_guest": 67}, "lowest_empty_orbital": {"eV": 1.48, "percent_on_the_guest": 72}}, "+4": {"nearest_atoms_Å": {"N": [1.97, 1.97, 2.06, 2.06]}, "largest_move_of_a_host_atom_Å": 3.57, "the_cell's_moment_μB": 2, "moment_on_the_guest_μB": 1.57, "highest_filled_orbital": {"eV": 1.24, "percent_on_the_guest": 72}, "lowest_empty_orbital": {"eV": 2.8, "percent_on_the_guest": 73}}, "+1": {"nearest_atoms_Å": {"B": [1.84], "N": [1.95, 2.01, 2.02]}, "largest_move_of_a_host_atom_Å": 1.27, "the_cell's_moment_μB": 1, "moment_on_the_guest_μB": 0.63, "highest_filled_orbital": {"eV": 1.31, "percent_on_the_guest": 60}, "lowest_empty_orbital": {"eV": 2.13, "percent_on_the_guest": 63}}, "0": {"nearest_atoms_Å": {"B": [1.79], "N": [2.02, 2.02, 2.03]}, "largest_move_of_a_host_atom_Å": 1.32, "the_cell's_moment_μB": 0, "highest_filled_orbital": {"eV": 1.73, "percent_on_the_guest": 61}, "lowest_empty_orbital": {"eV": 3.7, "percent_on_the_guest": 74}}, "-1": {"nearest_atoms_Å": {"B": [1.83], "N": [2.08, 2.08, 2.16]}, "largest_move_of_a_host_atom_Å": 1.65, "the_cell's_moment_μB": 1, "moment_on_the_guest_μB": 0.87, "highest_filled_orbital": {"eV": 2.64, "percent_on_the_guest": 74}, "lowest_empty_orbital": {"eV": 3.94, "percent_on_the_guest": 63}}, "-2": {"nearest_atoms_Å": {"B": [1.84], "N": [2.15, 2.18, 2.18]}, "largest_move_of_a_host_atom_Å": 1.81, "the_cell's_moment_μB": 2, "moment_on_the_guest_μB": 1.42, "highest_filled_orbital": {"eV": 3.13, "percent_on_the_guest": 64}, "lowest_empty_orbital": {"eV": 3.98, "percent_on_the_guest": 64}}, "-3": {"nearest_atoms_Å": {"B": [1.88], "N": [2.2, 2.24, 2.24]}, "largest_move_of_a_host_atom_Å": 1.86, "the_cell's_moment_μB": 3, "moment_on_the_guest_μB": 2.03, "highest_filled_orbital": {"eV": 3.08, "percent_on_the_guest": 60}, "lowest_empty_orbital": {"eV": 4.48, "percent_on_the_guest": 63}}}}, "HSE06": {"moments_and_shares": "Hirshfeld's and Voronoi's, in our DFT code", "by_charge": {"+5": {"nearest_atoms_Å": {"N": [1.88, 1.88, 1.96, 2.02]}, "largest_move_of_a_host_atom_Å": 3.53, "the_cell's_moment_μB": 1, "moment_on_the_guest_μB": 0.73, "highest_filled_orbital": {"eV": 0.57, "percent_on_the_guest": 47}, "lowest_empty_orbital": {"eV": 2.51, "percent_on_the_guest": 56}}, "+4": {"nearest_atoms_Å": {"N": [1.97, 1.97, 2.04, 2.06]}, "largest_move_of_a_host_atom_Å": 3.56, "the_cell's_moment_μB": 2, "moment_on_the_guest_μB": 1.49, "highest_filled_orbital": {"eV": 1.06, "percent_on_the_guest": 53}, "lowest_empty_orbital": {"eV": 3.73, "percent_on_the_guest": 49}}, "+2": {"nearest_atoms_Å": {"N": [2.02, 2.02, 2.13, 2.18], "B": [2.2]}, "largest_move_of_a_host_atom_Å": 2.15, "the_cell's_moment_μB": 2, "moment_on_the_guest_μB": 1.44, "highest_filled_orbital": {"eV": 1.97, "percent_on_the_guest": 40}, "lowest_empty_orbital": {"eV": 4.19, "percent_on_the_guest": 52}}, "0": {"nearest_atoms_Å": {"B": [1.78], "N": [2.01, 2.02, 2.03]}, "largest_move_of_a_host_atom_Å": 1.31, "the_cell's_moment_μB": 0, "highest_filled_orbital": {"eV": 1.81, "percent_on_the_guest": 40}, "lowest_empty_orbital": {"eV": 4.66, "percent_on_the_guest": 42}}, "-1": {"nearest_atoms_Å": {"B": [1.82], "N": [2.08, 2.08, 2.15]}, "largest_move_of_a_host_atom_Å": 1.63, "the_cell's_moment_μB": 1, "moment_on_the_guest_μB": 0.82, "highest_filled_orbital": {"eV": 2.66, "percent_on_the_guest": 49}, "lowest_empty_orbital": {"eV": 4.8, "percent_on_the_guest": 33}}, "-2": {"nearest_atoms_Å": {"B": [1.85], "N": [2.14, 2.18, 2.18]}, "largest_move_of_a_host_atom_Å": 1.81, "the_cell's_moment_μB": 2, "moment_on_the_guest_μB": 1.42, "highest_filled_orbital": {"eV": 3.23, "percent_on_the_guest": 40}, "lowest_empty_orbital": {"eV": 4.85, "percent_on_the_guest": 36}}, "-3": {"nearest_atoms_Å": {"B": [1.88], "N": [2.18, 2.23, 2.24]}, "largest_move_of_a_host_atom_Å": 1.88, "the_cell's_moment_μB": 3, "moment_on_the_guest_μB": 2.03, "highest_filled_orbital": {"eV": 3.25, "percent_on_the_guest": 39}, "lowest_empty_orbital": {"eV": 5.29, "percent_on_the_guest": 33}}}}, "DD-RSH-CAM": {"moments_and_shares": "Hirshfeld's and Voronoi's, in our DFT code", "by_charge": {"+6": {"nearest_atoms_Å": {"N": [1.82, 1.85, 1.85, 1.93]}, "largest_move_of_a_host_atom_Å": 3.52, "the_cell's_moment_μB": 0, "highest_filled_orbital": {"eV": -0.47, "percent_on_the_guest": 0}, "lowest_empty_orbital": {"eV": 3.2, "percent_on_the_guest": 50}}, "+5": {"nearest_atoms_Å": {"N": [1.87, 1.88, 1.96, 2.02]}, "largest_move_of_a_host_atom_Å": 3.52, "the_cell's_moment_μB": 1, "moment_on_the_guest_μB": 0.76, "highest_filled_orbital": {"eV": 0.37, "percent_on_the_guest": 43}, "lowest_empty_orbital": {"eV": 3.48, "percent_on_the_guest": 56}}, "+4": {"nearest_atoms_Å": {"N": [1.96, 1.97, 2.04, 2.05]}, "largest_move_of_a_host_atom_Å": 3.55, "the_cell's_moment_μB": 2, "moment_on_the_guest_μB": 1.54, "highest_filled_orbital": {"eV": 0.79, "percent_on_the_guest": 49}, "lowest_empty_orbital": {"eV": 4.79, "percent_on_the_guest": 51}}, "+2": {"nearest_atoms_Å": {"N": [2.02, 2.02, 2.13, 2.18], "B": [2.2]}, "largest_move_of_a_host_atom_Å": 2.15, "the_cell's_moment_μB": 2, "moment_on_the_guest_μB": 1.5, "highest_filled_orbital": {"eV": 1.91, "percent_on_the_guest": 35}, "lowest_empty_orbital": {"eV": 5.2, "percent_on_the_guest": 51}}, "0": {"nearest_atoms_Å": {"B": [1.78], "N": [2.01, 2.02, 2.03]}, "largest_move_of_a_host_atom_Å": 1.29, "the_cell's_moment_μB": 0, "highest_filled_orbital": {"eV": 1.94, "percent_on_the_guest": 42}, "lowest_empty_orbital": {"eV": 5.7, "percent_on_the_guest": 40}}, "-1": {"nearest_atoms_Å": {"B": [1.81], "N": [2.09, 2.09, 2.16]}, "largest_move_of_a_host_atom_Å": 1.61, "the_cell's_moment_μB": 1, "moment_on_the_guest_μB": 0.92, "highest_filled_orbital": {"eV": 2.62, "percent_on_the_guest": 44}, "lowest_empty_orbital": {"eV": 5.74, "percent_on_the_guest": 32}}, "-2": {"nearest_atoms_Å": {"B": [1.86], "N": [2.14, 2.18, 2.18]}, "largest_move_of_a_host_atom_Å": 1.82, "the_cell's_moment_μB": 2, "highest_filled_orbital": {"eV": 3.31, "percent_on_the_guest": 39}, "lowest_empty_orbital": {"eV": 5.79, "percent_on_the_guest": 34}}, "-3": {"nearest_atoms_Å": {"B": [1.89], "N": [2.2, 2.25, 2.25]}, "largest_move_of_a_host_atom_Å": 1.92, "the_cell's_moment_μB": 3, "moment_on_the_guest_μB": 2.16, "highest_filled_orbital": {"eV": 3.22, "percent_on_the_guest": 39}, "lowest_empty_orbital": {"eV": 6.27, "percent_on_the_guest": 31}}}}}, "structure": {"host": {"relaxed_in": "r²SCAN", "relaxed_by": "our DFT code", "cell": {"a": 9.766, "b": 6.092, "c": 7.183, "beta": 132.7}, "sites": [["Al", "2a", 0, 0, 0], ["Al", "2a", 0.0951, 0, 0.6771], ["Al", "2a", 0.5158, 0, 0.004], ["Al", "4b", 0.2637, 0.2519, 0.5113], ["Al", "4b", 0.3422, 0.2447, 0.1726], ["B", "2a", 0.5887, 0, 0.6741], ["N", "2a", 0.3234, 0, 0.0039], ["N", "2a", 0.4203, 0, 0.671], ["N", "2a", 0.7938, 0, 0.9766], ["N", "2a", 0.9055, 0, 0.6749], ["N", "4b", 0.0727, 0.2707, 0.5221], ["N", "4b", 0.1504, 0.2458, 0.1743]], "starting_structure": "an ordered model of a disordered alloy, made by putting other elements into a structure from the Materials Project or the Crystallography Open Database and relaxing it with the learned potential PET-OMat"}, "defect_in_r²SCAN": {"supercell_vectors_Å": [[9.766, 0.0, 0.005], [4.883, -9.137, 0.003], [-0.018, 0.0, -10.558]], "the_16_nearest_atoms_from_the_guest_by_charge_Å": {"+5": [["N", 0.37, 1.65, -0.86], ["N", 0.37, -1.65, -0.86], ["N", -1.98, 0.0, 0.05], ["N", 0.38, 0.0, 2.0], ["N", 2.66, 0.0, 0.02], ["Al", 2.36, -1.61, -0.87], ["Al", 2.36, 1.61, -0.87], ["Al", 2.4, 0.0, 1.82], ["Al", -0.28, 1.57, -2.7], ["Al", -0.28, -1.57, -2.7], ["Al", -0.27, -3.21, 0.08], ["Al", -0.27, 3.21, 0.07], ["Al", -2.67, 0.0, 1.84], ["Al", -0.35, 1.78, 2.69], ["Al", -0.35, -1.78, 2.68], ["Al", -2.74, 1.57, -0.83]], "+4": [["N", 0.4, 1.69, -0.93], ["N", 0.4, -1.69, -0.93], ["N", 0.35, 0.0, 2.03], ["N", -2.06, 0.0, 0.03], ["N", 2.63, 0.0, -0.01], ["Al", 2.31, -1.62, -0.9], ["Al", 2.31, 1.62, -0.9], ["Al", 2.36, 0.0, 1.8], ["Al", -0.3, 1.57, -2.69], ["Al", -0.3, -1.57, -2.69], ["Al", -0.27, 3.19, 0.03], ["Al", -0.27, -3.19, 0.03], ["Al", -0.37, -1.76, 2.66], ["Al", -0.37, 1.76, 2.66], ["Al", -2.69, 0.0, 1.8], ["Al", -2.74, 1.55, -0.83]], "+1": [["B", 0.6, 1.53, -0.84], ["N", -1.88, 0.44, -0.22], ["N", 0.89, -1.34, -1.2], ["N", 0.79, 0.42, 1.81], ["Al", 0.22, -2.77, -0.22], ["Al", 0.21, -1.16, 2.58], ["Al", -2.32, 0.49, 1.62], ["Al", -2.39, -1.13, -1.14], ["N", -1.62, -2.54, -0.23], ["N", 0.83, -2.56, 1.51], ["Al", 0.22, -1.05, -2.93], ["Al", 2.65, 0.5, 1.57], ["N", -1.68, -1.05, 2.43], ["Al", 2.75, -1.07, -1.14], ["N", 1.07, 2.65, -1.45], ["N", 3.17, 0.52, -0.24]], "0": [["B", 0.56, 1.49, -0.83], ["N", -1.98, 0.33, -0.17], ["N", 0.76, 0.36, 1.84], ["N", 0.85, -1.42, -1.19], ["Al", 0.17, -2.82, -0.19], ["Al", 0.17, -1.23, 2.59], ["Al", -2.35, 0.39, 1.64], ["Al", -2.42, -1.22, -1.09], ["Al", 2.62, 0.42, 1.59], ["Al", 0.18, -1.12, -2.9], ["Al", 2.7, -1.15, -1.11], ["N", -1.67, -2.65, -0.19], ["N", 0.79, -2.65, 1.55], ["Al", -2.28, 1.94, -1.06], ["Al", 0.18, 2.0, 2.48], ["N", 1.05, 2.64, -1.46]], "-1": [["B", 0.21, 0.0, 1.82], ["N", 0.55, -1.83, -0.83], ["N", 0.55, 1.83, -0.83], ["N", -2.15, 0.0, 0.13], ["N", 2.84, 0.0, 0.18], ["Al", 2.41, -1.6, -0.69], ["Al", 2.41, 1.6, -0.69], ["Al", -0.14, 1.59, -2.55], ["Al", -0.14, -1.58, -2.55], ["Al", 2.3, 0.0, 2.01], ["Al", -0.13, 3.13, 0.25], ["Al", -0.13, -3.13, 0.25], ["Al", -2.64, -1.57, -0.67], ["Al", -2.64, 1.57, -0.67], ["Al", -2.47, 0.0, 1.95], ["N", 0.57, 0.0, 3.2]], "-2": [["B", 0.18, 0.0, 1.84], ["N", -2.15, 0.0, -0.02], ["N", 0.54, 1.85, -1.02], ["N", 0.54, -1.85, -1.02], ["N", 2.81, 0.0, 0.03], ["Al", 2.26, 0.0, 1.86], ["Al", 2.37, -1.6, -0.86], ["Al", 2.37, 1.6, -0.86], ["Al", -2.43, 0.0, 1.81], ["Al", -0.15, 3.12, 0.09], ["Al", -0.16, 1.56, -2.7], ["Al", -0.15, -3.12, 0.09], ["Al", -0.16, -1.56, -2.7], ["Al", -2.65, 1.56, -0.82], ["Al", -2.65, -1.56, -0.82], ["N", 0.63, 0.0, 3.22]], "-3": [["B", 0.43, 0.0, 1.83], ["N", -2.2, 0.0, -0.05], ["N", 0.68, -1.86, -1.05], ["N", 0.68, 1.86, -1.05], ["Al", -2.32, 0.0, 1.8], ["Al", 2.45, 0.0, 1.72], ["Al", 2.49, -1.55, -0.87], ["Al", 2.49, 1.55, -0.87], ["Al", -0.03, 3.1, 0.07], ["Al", -0.03, -3.1, 0.07], ["Al", -2.54, 1.58, -0.86], ["Al", -2.54, -1.58, -0.86], ["N", 3.11, 0.0, -0.03], ["Al", -0.04, 1.54, -2.71], ["Al", -0.04, -1.54, -2.71], ["Al", -0.09, 1.72, 2.84]]}}}, "notes": {"on all the methods": ["Charges from +6 to −4 were calculated, in a supercell of 96 atoms whose images lie 9.8 Å apart. There, at one mean-value k-point, away from Γ, VASP relaxed 275 defect structures with PBEsol, and then, with r²SCAN, the best at each charge that the defect held. A relaxation stops, often at its first step in the second functional, once it is predicted to gain under 4 meV more in the first or 8 meV in the second (16 after its first step), and that gain is counted. One that runs out of steps may have up to 50 meV left. The size correction (after Kumagai and Oba) uses a static permittivity of 8.9 to 9.6 by axis. Of the structures in PBEsol, 108 began from random places, at charges of +5, +4, +3, +2, +1, 0, −1, −2 and −3, and two of these came to no usable end. Where PBEsol left other forms near the best there, the lowest few were relaxed in r²SCAN too. Last, 14 in PBEsol began from the best structure of a nearby charge. That stage, with its finds carried to nearby charges, lowered the first supercell's own state by 0.26 eV at +3. Since the first supercell's size can decide between close structures, one more of them, at a charge of −1, was relaxed in r²SCAN in a larger one too. No clearly lower state came of that. After all that, five more structures were supplied, since other runs of ours suggested a lower state or a further stable charge. At +6, +5, +4, +3 and +2 there were five that we had reached by relaxations, at this charge or others, from a structure that our searches by DFT had found for another guest in this crystal. Each was relaxed in r²SCAN in the first supercell and, if it was sound there, in the larger one, which decides. Each form that we had reached so was also tried in PBEsol at any nearby charge where it seemed promising, and only the best were supplied.", "But for what was supplied, only its likeliest places and some random ones were calculated, so a lower one may have been missed.", "A guest that takes a host atom's site, and leaves that atom between the others, can count as this defect too, but the search often misses such forms. The values aren't compared with those of the two as separate defects, which may cost less.", "Only the nearest neighbours are listed, so longer bonds may be left out.", "Every value leaves out spin–orbit coupling, which in r²SCAN hardly changes the host's gap.", "The host was relaxed with its symmetry kept. On a coarser k-mesh that both codes took, VASP's gap with the supercell's PAW files differs from our DFT code's in HSE06 by −0.005 eV (−0.1%), and in DD-RSH-CAM by −0.019 eV (−0.3%).", "DD-RSH-CAM's share of exact exchange comes from the electronic permittivity in r²SCAN, and wasn't made self-consistent. Fitted to the screening in the random-phase approximation on r²SCAN's bands, its inverse range is 1.45 Å⁻¹.", "The search can still miss a lower structure. In 91 settled defects of a random sample, twelve further random starting structures at each charge that they held lowered the least energy at some Fermi level by over 0.1 eV in 11, in r²SCAN's first supercell. The median of those falls was 0.4 eV (17% of the gap), and the largest 1.9 eV. Counting unstable charges too, 27 of 424 states fell by over 0.1 eV. This record's values include no such further random structures.", "At a charge of +3, the stage with random starts replaced the search's earlier state, for a gain of under 0.5 eV. That earlier state didn't go on to any larger supercell or hybrid, where it could be the lower. ", "To scale any error here, 0.1 eV is 2% of this crystal's gap in HSE06. The tests and other runs of ours that the methods' notes cite mostly used earlier builds of the programs."], "on r²SCAN": ["Aligned by the mean electrostatic potential, HSE06's valence-band top lies 0.65 eV below r²SCAN's, and its conduction-band bottom 0.08 eV above r²SCAN's, whose gap is 4.35 eV with the supercell's settings. Unless it is said below, a deep level stays put while those edges move, so its depth changes by that edge's shift.", "With r²SCAN, VASP also relaxed the states that are stable or nearly so in a larger supercell, of 240 atoms whose images lie 14.4 Å apart, and corrected them likewise. That changed their energies by −0.23 eV at +6, −0.10 eV at +5, +0.03 eV at +4, +0.03 eV at +3, −0.02 eV at +2, −0.18 eV at +1, −0.19 eV at 0, −0.17 eV at −1, −0.14 eV at −2 and −0.04 eV at −3. The results include those changes, while the structures and the relaxation that follows a capture are the first cell's. Any other charge takes the change of the nearest one that was repeated. Counting from the valence-band top, the first cell alone gave (+5/+4) at 0.35 eV; (+4/+2) at 2.23 eV; (+2/+1) at 2.35 eV; (+1/0) at 2.42 eV; (0/−1) at 4.17 eV; (−1/−2) at 4.67 eV; (−2/−3) at 4.96 eV. A still larger cell might move (+5/+4) and the formation energy by up to as much again, either way.", "The level (+4/+1) takes more than one electron at once (negative U), and there the charge +3 lies 0.26 eV higher and +2 lies 0.01 eV higher.", "At a charge of +4, with two unpaired electrons and 89% of the atoms' spin on one Mo, it has 4 N at 1.97 to 2.06 Å, and one B atom has moved 3.6 Å away from it. At a charge of +5, with one unpaired electron and 87% of the atoms' spin on one Mo, it has 4 N at 1.89 to 2.04 Å, and one B atom has moved 3.5 Å away from it. At a charge of +1, with one unpaired electron and 72% of the atoms' spin on one Mo, it has 1 B at 1.84 Å and 3 N at 1.95 to 2.02 Å, and one B atom has moved 1.3 Å away from it. At a charge of 0, it has 1 B at 1.79 Å and 3 N at 2.02 Å, and one B atom has moved 1.3 Å away from it. At a charge of −1, with one unpaired electron and 84% of the atoms' spin on one Mo, it has 1 B at 1.83 Å and 3 N at 2.08 to 2.16 Å, and one B atom has moved 1.6 Å away from it.", "At a charge of +4 the defect can capture an electron from the conduction-band bottom, which frees 2.63 eV. The atoms then rearrange, by 19.1 amu^½ Å in mass-weighted distance, and give 0.17 eV to phonons, so the emission peaks at 2.46 eV. An atom moves by 1.5 Å or more, even to the nearest copy of the final structure. Any error in HSE06's gap passes into these energies. So this capture's relaxation may include a step from one well to another, which one pair of parabolas doesn't describe, and no phonon energy, Huang–Rhys factor, barrier or width is given. This capture is at the level (+4/+3), 2.46 eV above the valence-band top and 2.63 eV below the conduction-band bottom. That isn't among the levels above, since the state at a charge of +3 misses being stable by 0.26 eV where it comes nearest. In that state, with one unpaired electron and 84% of the atoms' spin on one Mo, it has 4 N at 1.97 to 2.27 Å and 1 B at 2.26 Å, and one B atom has moved 2.1 Å away from it. This isn't the light of a transition within Mo's own d or f shells, which wasn't calculated. The electron is taken from its band's edge, though by this method it first traps itself in this crystal, by perhaps 0.32 eV, which would lower the zero-phonon line by as much. In our tests of an earlier version of this method in GaN, emission peaks were 0.15 to 0.9 eV too low, or 4 to 26% of its gap.", "Where Mo has a partly filled d or f shell, its levels are less sure, since r²SCAN misplaces such a shell. That near the conduction-band bottom, and at so high a charge, (−2/−3) may not lie in the gap at all, given the error of the correction for the cell's size. At a charge of +5 the correction for the cell's size is 5.6 eV. It takes the charge as a point, and hasn't been tested here at so high a charge, so what rests on that state is less sure than usual.", "With the Fermi level at the valence-band top, the formation energy is 27.37 eV at a charge of −4. By these runs that charge is never stable, and in a larger cell the defect may not keep it.", "At a charge of +6, where it isn't stable, the last carriers may be the band's own, which only so small a cell holds near the defect. The size correction reaches 8.0 eV in the first supercell, so the energy at a charge of +6, +5, +4 and +3 is less sure. The level (+5/+4) lies inside r²SCAN's own valence band, and would leave the gap if it moved with that edge to HSE06's. The level (−2/−3) lies inside r²SCAN's own conduction band, and would leave the gap if it moved with that edge to HSE06's. By this method, the last electron at a charge of −2 and −3 is bound hardly more deeply, if at all, than one that traps itself in the perfect crystal, which gains perhaps 0.32 eV with its self-interaction avoided. So it may belong or pass to the host, and those charges may not be stable. Its structure at a charge of −2 and −3 isn't described here, and may differ by bonds that are broken or made. HSE06 often makes so wide a gap too narrow, by a few tenths of an eV or, in the widest, by over 2 eV, so levels may lie further from one edge or both than is given, and one just inside the true gap may be missed. The edges' error also passes into the formation energies of charged states, and of those with a shallow or localised carrier.", "The chemical potentials rest on energies at 0 K in r²SCAN, by our DFT code, of the elements, the host and any competing phases, each relaxed within its symmetry and searched for lower magnetic states in small cells. Those phases were picked from lists of known and predicted crystals by earlier calculations and learned potentials' estimates, so one may have been missed. Unmeasured cells that seem to be only the host with a little of the guest weren't counted.", "At a charge of +5, +4, −1, −2 and −3 it has in effect taken one B's site in the first supercell, so the atom without a site is the host's."], "on HSE06": ["Our DFT code then relaxed the perfect cell and 16 of the defect's structures in HSE06, on the same lattice. The perfect cell's atoms moved by up to 0.01 Å, which gained 0.01 eV, and the defect's structures were given the same moves beforehand. The valence-band top and the gap of 5.04 eV are HSE06's by our DFT code for the crystal's own cell, whose atoms were relaxed likewise, but on a k-mesh and with its symmetry kept. That narrowed the gap by 0.04 eV.", "At each structure's end our DFT code searched for a lower electronic state, with the net spin free. The atoms were held in that search, so it can miss a state that is lower only once they have moved. For the states that count it found none more than 0.03 eV lower.", "Last, this hybrid relaxed the defect straight from each supplied structure. At +6, +5, +4, +3 and +2 that gave the state that counts, whose gain on relaxing is from there.", "With r²SCAN, VASP also relaxed the states that are stable or nearly so in a larger supercell, of 240 atoms whose images lie 14.4 Å apart, and corrected them likewise. That changed their energies by −0.23 eV at +6, −0.10 eV at +5, +0.03 eV at +4, +0.03 eV at +3, −0.02 eV at +2, −0.18 eV at +1, −0.19 eV at 0, −0.17 eV at −1, −0.14 eV at −2 and −0.04 eV at −3. HSE06 wasn't run in that cell, and its energies at those charges are given the same changes. A still larger cell might move a level by up to as much again, either way. Any other charge takes the change of the nearest one that was repeated.", "As the Fermi level rises through the gap, the defect's charge goes from +5 to +4, then +2, then 0, then −1, then −2, then −3. (+5/+4) lies 0.27 eV above the valence-band top and 4.78 eV below the conduction-band bottom. (+4/+2) lies 2.07 eV above the valence-band top and 2.97 eV below the conduction-band bottom. It takes more than one electron at once (negative U), and there the charge +3 lies 0.28 eV higher. (+2/0) lies 2.32 eV above the valence-band top and 2.73 eV below the conduction-band bottom. It takes more than one electron at once, but there the charge +1 lies 0.04 eV higher, so near that a negative U isn't shown. (0/−1) lies 4.09 eV above the valence-band top and 0.96 eV below the conduction-band bottom. (−1/−2) lies 4.51 eV above the valence-band top and 0.54 eV below the conduction-band bottom. (−2/−3) lies 4.83 eV above the valence-band top and 0.22 eV below the conduction-band bottom.", "Counting from the valence-band top, the study from r²SCAN's energies, in HSE06's gap of 5.08 eV on r²SCAN's structure, has (+5/+4) at 0.48 eV; (+4/+1) at 2.20 eV; (+1/0) at 2.41 eV; (0/−1) at 4.20 eV; (−1/−2) at 4.70 eV; (−2/−3) at 5.06 eV.", "At a charge of +4, with two unpaired electrons and 75% of the atoms' spin on one Mo, it has 4 N at 1.97 to 2.06 Å, and one B atom has moved 3.6 Å away from it. At a charge of +5, with one unpaired electron and 73% of the atoms' spin on one Mo, it has 4 N at 1.88 to 2.02 Å, and one B atom has moved 3.5 Å away from it. At a charge of +2, with two unpaired electrons and 72% of the atoms' spin on one Mo, it has 4 N at 2.02 to 2.18 Å and 1 B at 2.20 Å, and one B atom has moved 2.1 Å away from it. At a charge of 0, it has 1 B at 1.78 Å and 3 N at 2.01 to 2.03 Å, and one B atom has moved 1.3 Å away from it. At a charge of −1, with one unpaired electron and 70% of the atoms' spin on one Mo, it has 1 B at 1.82 Å and 3 N at 2.08 to 2.15 Å, and one B atom has moved 1.6 Å away from it.", "The defect's own relaxation in HSE06 gained 0.03 eV at +6, 0.02 eV at +5, 0.02 eV at +4, 0.02 eV at +3, 0.01 eV at +2, 0.03 eV at +1, 0.02 eV at 0, 0.02 eV at −1, 0.02 eV at −2, 0.03 eV at −3 and 0.02 eV at −4.", "The following capture's numbers are only for information, and aren't settled, since one of its two states isn't counted as stable. At a charge of +2 the defect can capture an electron from the conduction-band bottom, which frees 2.69 eV. Of that relaxation, 0.15 eV is the correction for the cell's size, mostly for the ions' polarisation beyond it. The motion and its forces are only those within the cell. An atom moves by 1.5 Å or more, even to the nearest copy of the final structure. Any error in HSE06's gap passes into these energies. So this capture's relaxation may include a step from one well to another, which one pair of parabolas doesn't describe, and no phonon energy, Huang–Rhys factor, barrier or width is given. This capture is at the level (+2/+1), 2.36 eV above the valence-band top and 2.69 eV below the conduction-band bottom. That isn't among the levels above, since the state at a charge of +1 misses being stable by 0.04 eV where it comes nearest. In that state, with one unpaired electron and 61% of the atoms' spin on one Mo, it has 1 B at 1.86 Å and 3 N at 1.94 to 2.02 Å, and one B atom has moved 1.3 Å away from it.", "Where Mo has a partly filled d or f shell, its levels are less sure, since its starting structures and spins come mostly from semilocal functionals, and a hybrid too can misplace such a shell. That near the valence-band top, and at so high a charge, (+5/+4) may not lie in the gap at all, given the error of the correction for the cell's size. That near the conduction-band bottom, and at so high a charge, (−2/−3) may not lie in the gap at all, given the error of the correction for the cell's size. At a charge of +5 the correction for the cell's size is 4.5 eV. It takes the charge as a point, and hasn't been tested here at so high a charge, so what rests on that state is less sure than usual.", "In the study in r²SCAN, the last electron at a charge of −2 and −3 is bound hardly more deeply, if at all, than one that traps itself in the perfect crystal, which gains perhaps 0.32 eV with its self-interaction avoided. So it may belong or pass to the host, and those charges may not be stable. HSE06 often makes so wide a gap too narrow, by a few tenths of an eV or, in the widest, by over 2 eV, so levels may lie further from one edge or both than is given, and one just inside the true gap may be missed.", "At a charge of +5, +4, +2, −1, −2 and −3 it has in effect taken one B's site in the first supercell, so the atom without a site is the host's."], "on DD-RSH-CAM": ["Our DFT code then relaxed the perfect cell and 16 of the defect's structures in DD-RSH-CAM, on the same lattice. The perfect cell's atoms hardly moved. The valence-band top and the gap of 5.89 eV are DD-RSH-CAM's by our DFT code for the crystal's own cell, whose atoms were relaxed likewise, but on a k-mesh and with its symmetry kept. That hardly changed the gap. DD-RSH-CAM's share of exact exchange falls from 100% at short range to 23% at long range, which is the inverse of the crystal's electronic permittivity, and is half way between at 0.3 Å.", "At each structure's end our DFT code searched for a lower electronic state, with the net spin free. The atoms were held in that search, so it can miss a state that is lower only once they have moved. For the states that count it found none more than 0.03 eV lower.", "Last, this hybrid relaxed the defect straight from each supplied structure. At +6, +5, +4, +3 and +2 that gave the state that counts, whose gain on relaxing is from there.", "With r²SCAN, VASP also relaxed the states that are stable or nearly so in a larger supercell, of 240 atoms whose images lie 14.4 Å apart, and corrected them likewise. That changed their energies by −0.23 eV at +6, −0.10 eV at +5, +0.03 eV at +4, +0.03 eV at +3, −0.02 eV at +2, −0.18 eV at +1, −0.19 eV at 0, −0.17 eV at −1, −0.14 eV at −2 and −0.04 eV at −3. DD-RSH-CAM wasn't run in that cell, and its energies at those charges are given the same changes. A still larger cell might move a level by up to as much again, either way. Any other charge takes the change of the nearest one that was repeated.", "As the Fermi level rises through the gap, the defect's charge goes from +6 to +5, then +4, then +2, then 0, then −1, then −2, then −3. (+6/+5) lies 0.05 eV above the valence-band top and 5.84 eV below the conduction-band bottom. (+5/+4) lies 0.59 eV above the valence-band top and 5.31 eV below the conduction-band bottom. (+4/+2) lies 2.82 eV above the valence-band top and 3.08 eV below the conduction-band bottom. It takes more than one electron at once (negative U), and there the charge +3 lies 0.60 eV higher. (+2/0) lies 2.94 eV above the valence-band top and 2.95 eV below the conduction-band bottom. It takes more than one electron at once, but there the charge +1 lies 0.03 eV higher, so near that a negative U isn't shown. (0/−1) lies 4.68 eV above the valence-band top and 1.22 eV below the conduction-band bottom. (−1/−2) lies 5.07 eV above the valence-band top and 0.82 eV below the conduction-band bottom. (−2/−3) lies 5.26 eV above the valence-band top and 0.63 eV below the conduction-band bottom.", "Counting from the valence-band top, the study from r²SCAN's energies, in HSE06's gap of 5.1 eV, has (+5/+4) at 0.48 eV; (+4/+1) at 2.20 eV; (+1/0) at 2.41 eV; (0/−1) at 4.20 eV; (−1/−2) at 4.70 eV; (−2/−3) at 5.06 eV. That puts (+5/+4) 4.61 eV, (+4/+1) 2.88 eV, (+1/0) 2.67 eV, (0/−1) 0.89 eV, (−1/−2) 0.39 eV and (−2/−3) 0.03 eV below HSE06's conduction-band bottom.", "At a charge of +4, with two unpaired electrons and 77% of the atoms' spin on one Mo, it has 4 N at 1.96 to 2.05 Å, and one B atom has moved 3.6 Å away from it. At a charge of +5, with one unpaired electron and 76% of the atoms' spin on one Mo, it has 4 N at 1.87 to 2.02 Å, and one B atom has moved 3.5 Å away from it. At a charge of +6, it has 4 N at 1.82 to 1.93 Å, and one B atom has moved 3.5 Å away from it. At a charge of +2, with two unpaired electrons and 75% of the atoms' spin on one Mo, it has 4 N at 2.02 to 2.18 Å and 1 B at 2.20 Å, and one B atom has moved 2.2 Å away from it. At a charge of 0, it has 1 B at 1.78 Å and 3 N at 2.01 to 2.03 Å, and one B atom has moved 1.3 Å away from it.", "The defect's own relaxation in DD-RSH-CAM gained 0.07 eV at +6, 0.05 eV at +5, 0.03 eV at +4, 0.04 eV at +3, 0.03 eV at +2, 0.05 eV at +1, 0.04 eV at 0, 0.05 eV at −1, 0.03 eV at −2, 0.05 eV at −3 and 0.04 eV at −4.", "The following capture's numbers are only for information, and aren't settled, since one of its two states isn't counted as stable. At a charge of +1 the defect can capture a hole from the valence-band top, which frees 2.97 eV. Of that relaxation, 0.41 eV is the correction for the cell's size, mostly for the ions' polarisation beyond it. The motion and its forces are only those within the cell. An atom moves by 1.5 Å or more, even to the nearest copy of the final structure. Any error in DD-RSH-CAM's gap passes into these energies. So this capture's relaxation may include a step from one well to another, which one pair of parabolas doesn't describe, and no phonon energy, Huang–Rhys factor, barrier or width is given. This capture is at the level (+2/+1), 2.97 eV above the valence-band top and 2.92 eV below the conduction-band bottom. That isn't among the levels above, since the state at a charge of +1 misses being stable by 0.03 eV where it comes nearest. In that state, with one unpaired electron and 66% of the atoms' spin on one Mo, it has 1 B at 1.86 Å and 3 N at 1.94 to 2.02 Å, and one B atom has moved 1.3 Å away from it.", "Where Mo has a partly filled d or f shell, its levels are less sure, since its starting structures and spins come mostly from semilocal functionals, and a hybrid too can misplace such a shell. That near the valence-band top, and at so high a charge, (+6/+5) may not lie in the gap at all, given the error of the correction for the cell's size. At a charge of +6 the correction for the cell's size is 6.6 eV. It takes the charge as a point, and hasn't been tested here at so high a charge, so what rests on that state is less sure than usual.", "The charge −2 is stable by only 0.09 eV, which is within this method's error, so it may not be stable at all. In the study in r²SCAN, the last electron at a charge of −2 and −3 is bound hardly more deeply, if at all, than one that traps itself in the perfect crystal, which gains perhaps 0.32 eV with its self-interaction avoided. So it may belong or pass to the host, and those charges may not be stable.", "At a charge of +6, +5, +4, +2, −1, −2 and −3 it has in effect taken one B's site in the first supercell, so the atom without a site is the host's."]}, "run_times": ["HSE06 single point, with a search for lower states, in our DFT code (96 atoms): 156 s on 8 vCPUs (AMD EPYC).", "HSE06 relaxation, with a search for lower states, in our DFT code, 12 runs (96 to 97 atoms): 151 to 1,248 s each on 8 vCPUs (AMD EPYC, Intel Xeon).", "HSE06 band edges of the host in our DFT code (16 atoms): 18 s on 16 vCPUs (AMD EPYC).", "HSE06 relaxation of the host's own cell in our DFT code (16 atoms): 50 s on 8 vCPUs (AMD EPYC).", "HSE06 band edges of the host in our DFT code (16 atoms): 128 s on 8 vCPUs (Intel Xeon).", "DD-RSH-CAM single point, with a search for lower states, in our DFT code (96 atoms): 243 s on 8 vCPUs (AMD EPYC).", "DD-RSH-CAM relaxation, with a search for lower states, in our DFT code, 12 runs (96 to 97 atoms): 151 to 3,662 s each on 8 vCPUs (AMD EPYC, Intel Xeon).", "DD-RSH-CAM band edges of the host in our DFT code (16 atoms): 27 s on 16 vCPUs (AMD EPYC).", "DD-RSH-CAM relaxation of the host's own cell in our DFT code (16 atoms): 93 s on 8 vCPUs (AMD EPYC).", "DD-RSH-CAM band edges of the host in our DFT code (16 atoms): 83 s on 8 vCPUs (AMD EPYC).", "HSE06 relaxation, with a search for lower states, in our DFT code, 5 runs (97 atoms): 15 to 23 s each on one H100.", "HSE06 single point, with a search for lower states, in our DFT code (97 atoms): 17 s on one H100.", "DD-RSH-CAM relaxation, with a search for lower states, in our DFT code, 5 runs (97 atoms): 23 to 37 s each on one H100.", "DD-RSH-CAM single point, with a search for lower states, in our DFT code (97 atoms): 24 s on one H100.", "HSE06 single point of a reference in our DFT code (1 atoms): 58 s on 8 vCPUs (Intel Xeon).", "r²SCAN single point, with a search for lower states, in our DFT code, 8 runs (96 to 97 atoms): 30 to 207 s each on 8 vCPUs (AMD EPYC, AMD EPYC 9755, Intel Xeon).", "r²SCAN single point of a reference in our DFT code (1 atoms): 13 s on 8 vCPUs (Intel Xeon).", "G₀W₀ of the host in our DFT code (16 atoms): 20 s on 16 vCPUs (AMD EPYC).", "G₀W₀ of a doped supercell in our DFT code (97 atoms): 68 s on 16 vCPUs (AMD EPYC)."]}